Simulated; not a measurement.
{"formula": "CuAu6Al2", "space_group": "Fmmm", "property": "orbital make-up of the electronic states", "method": {"name": "r²SCAN, with Löwdin's projections of the states", "program": "our DFT code", "known_error": "In our tests on 61 crystals, our DFT code and VASP agreed within 0.05 eV on a centre and 1 point on a share nine times in ten, but another choice of orbitals often changes a share by 10 to 60% of itself, and typically moves a centre by 0.1 eV, or by 0.3 for an early metal's d and 0.7 for a metal's p."}, "notes": ["Our DFT code projects the states on free atoms' orbitals, made orthogonal by Löwdin's method, and our own script averages over energy, so counts and shares are approximate.", "A shell's centre is the mean energy of the middle 80% of its filled states, over all its element's atoms, and its marks are the means around their 10% and 90% points. Its count includes its share of the bonds, so a formally empty shell has one too.", "Energies are from the Fermi level, and states are counted down to −12 eV, or −17 for Al 3p. A shell may have gaps between its marks, so its centre is a mean and needn't be a level. Weight in a distant band can pull a mark far out, and the centre too.", "Densities of states are of both spins, and are converged to about 5%, except beside narrow peaks and in dips. Those at the Fermi level are averaged over about 0.1 eV, so beside a steep edge they take in its tail.", "These states are calculated without spin–orbit coupling, which would split Au 5d."], "caution": "Some of these results are doubtful; see the notes after them.", "values": {"filled_shells": {"Cu 3d": {"electrons_per_atom": 9.8, "centre_eV": -2.82, "lower_mark_eV": -4.8, "upper_mark_eV": -2.1}, "Au 5d": {"electrons_per_atom": 9.7, "centre_eV": -5.12, "lower_mark_eV": -6.9, "upper_mark_eV": -3.2}, "Al 3p": {"electrons_per_atom": 2.5, "centre_eV": -4.84, "lower_mark_eV": -8.4, "upper_mark_eV": -0.7}}, "states_at_the_fermi_level_per_eV_per_atom": 0.27, "mean_states_per_eV_per_atom_in_ranges_from_the_fermi_level": {"−1.5 to 0 eV": 0.3, "−0.3 to 0 eV": 0.28, "0 to 0.3 eV": 0.27, "0 to 1.5 eV": 0.25}, "shares_at_the_fermi_level_percent": {"Al 3p": 28, "Au 5d": 20, "Cu 3d": 4, "the rest": 48}, "states_at_the_fermi_level_per_eV_per_atom_of_its_element": {"Cu 3d": 0.097, "Au 5d": 0.082, "Al 3p": 0.34}}, "structure": {"cell": {"a": 4.23, "b": 10.789, "c": 12.732}, "sites": [["Cu", "4a", 0, 0, 0], ["Au", "8h", 0, 0.3416, 0], ["Au", "16m", 0, 0.1488, 0.17], ["Al", "8i", 0, 0, 0.3433]], "relaxed_in": "r²SCAN", "starting_structure": "a calculated one from the Alexandria database"}, "ground_state": {"method": "r²SCAN", "program": "our DFT code", "energy_above_hull_meV_per_atom": 1, "magnetic_order": "none"}, "notes_on_the_results": {"notes": ["Within 1.5 eV of the Fermi level the density of states, per eV and atom and averaged over about 0.1 eV, is highest (0.35) at −1.20 eV. Within 1.5 eV of the Fermi level it is lowest (0.22) at +1.05 eV.", "The rest of the states lies in shells that aren't named, such as most elements' outer s, or in no orbital, as between the atoms. At the Fermi level it is so large that the named shells are a poor description. Most metals' empty p shells aren't projected on, so their neighbours' counts and shares take in part of that weight."]}, "run_times": {"this_property": ["Our DFT code, r²SCAN single point with density of states (9 atoms, 10×10×10 k-mesh, 18×18×18 k-mesh for the density of states): 45 s on 16 vCPUs (AMD EPYC)."]}}